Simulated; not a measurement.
{"formula": "YAg3Pd4O12", "space_group": "Im-3", "property": "band gap", "method": {"name": "HSE06, without phonons or spin–orbit coupling", "program": "dft", "known_error": "In our tests HSE06 closed several narrow gaps, of up to 0.3 eV, and an optical one of 0.75 eV. A zero can also be false where the real crystal has a lower symmetry."}, "notes": ["The calculation keeps the crystal's symmetry, so it could miss a gap that needs orbitals or charges to order, or atoms to pair."], "caution": "The crystal's structure or ground state is in some doubt; see the notes after the results.", "structure": {"cell": {"a": 7.678}, "sites": [["Ag", "6b", 0, 0.5, 0.5], ["Y", "2a", 0, 0, 0], ["Pd", "8c", 0.25, 0.25, 0.25], ["O", "24g", 0, 0.1703, 0.2897]], "relaxed_in": "r²SCAN", "starting_structure": "a calculated one from the Open Quantum Materials Database"}, "values": {"band_gap_eV": 0.0}, "ground_state": {"method": "r²SCAN", "program": "dft", "energy_above_hull_meV_per_atom": 72, "band_gap_eV": 0.0, "magnetic_order": "none"}, "notes_on_the_results": {"notes": ["The remaining notes are on the crystal's structure and ground state.", "By the formula's charges, there are holes on its Ag or its anions, which r²SCAN may spread too far. So the real crystal may have moments or a gap, as most other salts with such holes do in our calculations."]}, "run_times": {"this_property": ["HSE06 single point with band energies (20 atoms, 4×4×4 k-mesh, bands at 2 k-points): 41 s on 16 vCPUs (Intel Xeon).", "HSE06 single point (20 atoms, 4×4×4 k-mesh): 43 s on 16 vCPUs (Intel Xeon).", "Together these used 22 vCPU-minutes."]}}